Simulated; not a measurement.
{"material": "amorphous C₄₂H₃₆Si₂₂ at 2.080 g/cm³", "family": "covalent amorphous films", "design": {"base": "C", "second": "Si", "second_percent": 22, "third": "H", "third_percent": 36, "fourth": null, "fourth_percent": 0, "packing": 89}, "nominal_atomic_percent": {"C": 42.0, "H": 36.0, "Si": 22.0}, "method": "One cell of this glass, which learned potentials quenched from the melt and DFT then relaxed. One cell's values scatter about the glass's. Springs hindered gas molecules from forming while it was hot, and where there is Si they also hinder any O from bonding to C or H. The density is an input. So fast a quench leaves far more dangling bonds than a real film has, and the composition may really crystallise or unmix. VASP then calculated the cells in r²SCAN+rVV10 at one k-point, without spin. A cell counts as relaxed if no force is over 0.15 eV/Å. A learned potential proposes how the ions follow a strain or a field, and directions in which it slides are pinned. That can leave one cell's modulus a fifth too high. The moduli are Voigt's averages, an upper bound. Neighbours are counted within 0.4 Å of the sum of their covalent radii but not across four-membered rings, and their means are over the atoms other than hydrogen. The mean bond length averages each kind of bond's median, and leaves out bonds to hydrogen. The formation energy is from the elements' crystals and molecules, whose runs had their own cutoff and k-meshes, with no correction. The electrons' responses are plain r²SCAN's. The spectrum is of independent electrons on a finer mesh, with the empty bands raised by HSE06's shift. The index is at 633 nm, from ε∞ in a finite field, with that spectrum's dispersion. A defect's absorption can pull a cell's index below √ε∞.", "check_against_measurements": {"summary": "Against measurements on deposited films, at their measured densities, this method's mean error, and its root-mean-square error in a change, were: Young's modulus 15% high and 31% (9 cases, and 4 with no value); index 31% high and 76% (10 cases, and 7 with no value); dielectric constant κ 4% low and 23% (13 cases, and 1 with no value). Over amorphous materials of all sorts, they were 1% high and 2% for 50 bond lengths, and 1% high and 13% for 53 coordination numbers. The index did no better than predicting no change. No formation energy or thermal conductivity was compared.", "properties": {"Young's modulus": {"bar": "missed, with an error in a change of 31%, against a bar of 22% and 143% for predicting no change", "least_change_taken_as_resolved": "37%"}, "dielectric constant κ": {"bar": "missed, with an error in a change of 23%, against a bar of 15% and 40% for predicting no change", "least_change_taken_as_resolved": "27%"}, "mean bond length": {"bar": "missed, with an error in a change of 2.7% among films, against a bar of 2% and 22% for predicting no change", "least_change_taken_as_resolved": "4%"}, "mean coordination number": {"bar": "missed, with an error in a change of 13% (15% among films), against a bar of 10% and 69% for predicting no change", "least_change_taken_as_resolved": "17%"}}, "failed": {"refractive index": "an error in a change of 76%, against a bar of 3.5% and 18% for predicting no change"}}, "atoms_in_the_cell": {"C": 56, "H": 48, "Si": 30}, "density_g_per_cm3": 2.08, "youngs_modulus_gpa": 137.819, "mean_coordination": 3.953, "mean_bond_length_angstrom": 1.844, "formation_energy_ev_per_atom": 0.068, "pressure_gpa": -1.585, "bulk_modulus_gpa": 74.623, "shear_modulus_gpa": 57.801, "failures": [], "structure_from_the_learned_potential": {"cubic_cell_side_angstrom": 10.767, "positions_angstrom": {"C": [[5.569, 1.667, 9.447], [4.019, 10.016, 1.435], [5.166, 6.409, 5.51], [3.804, 0.908, 6.885], [8.995, 1.33, 7.552], [9.757, 9.57, 6.053], [6.677, 9.106, 0.217], [10.267, 1.423, 4.01], [4.956, 0.554, 1.426], [5.903, 3.838, 3.97], [1.313, 2.768, 2.783], [7.953, 6.053, 4.654], [1.546, 5.531, 0.801], [5.861, 7.586, 2.711], [3.581, 8.709, 4.672], [7.16, 4.708, 6.957], [6.306, 6.288, 2.219], [0.315, 1.601, 2.706], [9.256, 2.539, 4.042], [9.579, 4.713, 2.028], [4.802, 6.377, 8.304], [2.674, 1.503, 10.451], [8.141, 0.903, 1.67], [7.056, 0.41, 4.485], [9.677, 8.767, 1.313], [9.115, 9.649, 9.174], [2.349, 5.372, 6.106], [1.18, 3.76, 8.412], [3.757, 5.754, 3.09], [3.911, 7.249, 0.521], [1.649, 8.064, 2.483], [6.504, 10.194, 7.69], [4.955, 3.736, 0.857], [1.421, 3.524, 4.133], [0.529, 6.548, 0.235], [8.745, 6.695, 10.19], [0.225, 7.945, 8.143], [1.063, 0.185, 7.943], [10.694, 4.762, 8.251], [3.188, 2.218, 7.442], [7.924, 7.335, 7.237], [3.747, 9.879, 8.984], [0.106, 8.839, 5.218], [2.892, 8.396, 6.204], [10.341, 3.681, 5.965], [7.492, 5.872, 9.818], [0.236, 5.954, 4.455], [6.967, 1.195, 9.93], [0.762, 5.951, 5.968], [1.189, 9.744, 10.655], [9.479, 7.671, 2.363], [0.881, 2.952, 5.46], [1.033, 5.001, 3.691], [10.448, 5.08, 6.707], [0.433, 1.445, 5.237], [9.363, 3.62, 4.827]], "H": [[7.23, 3.688, 7.326], [4.189, 8.887, 9.024], [2.121, 5.026, 0.025], [4.358, 4.406, 0.225], [8.94, 3.908, 1.672], [4.416, 6.366, 0.134], [7.571, 2.061, 10.218], [7.714, 4.8, 9.906], [3.964, 2.777, 7.984], [0.815, 9.609, 4.89], [5.155, 3.134, 4.357], [7.109, 0.816, 5.487], [6.393, 9.141, 7.945], [6.694, 8.233, 3.003], [5.05, 1.004, 2.417], [9.022, 0.662, 1.076], [4.631, 7.161, 9.032], [6.978, 10.089, 4.528], [1.341, 0.893, 4.964], [2.17, 10.698, 3.404], [5.678, 2.604, 8.888], [9.976, 3.032, 6.745], [9.673, 9.775, 1.729], [4.405, 9.388, 4.935], [6.706, 6.054, 10.559], [3.31, 7.632, 10.464], [8.504, 7.701, 2.841], [7.297, 6.236, 1.784], [7.972, 1.965, 1.443], [4.465, 5.464, 8.811], [6.785, 3.255, 3.698], [1.978, 1.784, 0.481], [8.381, 1.884, 6.839], [7.788, 7.106, 4.462], [6.143, 0.785, 4.023], [6.278, 9.182, 9.96], [9.795, 4.219, 8.569], [6.611, 10.205, 6.613], [1.901, 4.223, 9.098], [8.876, 9.797, 5.449], [4.228, 0.995, 5.884], [0.666, 10.554, 0.415], [2.293, 2.433, 2.435], [10.41, 1.769, 1.869], [7.367, 7.786, 6.407], [0.836, 0.672, 2.49], [5.953, 3.808, 0.4], [9.394, 2.076, 8.247]], "Si": [[9.6, 6.276, 1.061], [6.392, 5.149, 5.265], [2.731, 4.929, 4.333], [4.6, 7.203, 4.059], [9.305, 5.169, 3.869], [6.701, 0.173, 0.722], [6.706, 6.128, 8.107], [0.684, 8.326, 0.901], [10.544, 6.458, 9.281], [0.278, 9.645, 9.05], [2.08, 3.586, 6.77], [4.448, 1.978, 0.207], [5.137, 8.483, 1.166], [2.927, 10.367, 10.596], [8.475, 1.026, 3.473], [2.711, 6.592, 1.828], [2.832, 9.443, 3.028], [2.768, 10.098, 7.344], [10.453, 0.48, 6.683], [3.843, 6.654, 6.672], [1.829, 1.858, 8.733], [0.139, 7.68, 3.668], [7.943, 0.214, 8.618], [1.071, 7.77, 6.452], [8.619, 5.766, 6.414], [8.486, 8.563, 10.599], [4.981, 0.336, 8.244], [0.684, 4.391, 2.022], [5.221, 4.781, 2.476], [9.252, 8.552, 7.612]]}}, "structure_relaxed_by_dft": {"cubic_cell_side_angstrom": 10.767, "positions_angstrom": {"C": [[5.561, 1.68, 9.421], [4.011, 10.006, 1.428], [5.16, 6.428, 5.482], [3.811, 0.919, 6.854], [9.002, 1.342, 7.544], [9.736, 9.562, 6.052], [6.664, 9.105, 0.202], [10.292, 1.415, 4.048], [4.946, 0.557, 1.416], [5.948, 3.838, 3.958], [1.334, 2.734, 2.79], [7.943, 6.077, 4.637], [1.556, 5.516, 0.775], [5.886, 7.591, 2.683], [3.56, 8.714, 4.654], [7.128, 4.701, 6.968], [6.352, 6.293, 2.285], [0.293, 1.599, 2.713], [9.29, 2.527, 4.079], [9.602, 4.699, 2.019], [4.793, 6.383, 8.298], [2.662, 1.509, 10.446], [8.123, 0.897, 1.669], [7.047, 0.471, 4.468], [9.666, 8.785, 1.312], [9.117, 9.659, 9.177], [2.342, 5.391, 6.108], [1.172, 3.762, 8.412], [3.747, 5.757, 3.062], [3.9, 7.235, 0.503], [1.636, 8.05, 2.475], [6.521, 10.194, 7.69], [5.033, 3.722, 0.864], [1.405, 3.513, 4.135], [0.531, 6.547, 0.231], [8.736, 6.694, 10.199], [0.234, 7.952, 8.147], [1.064, 0.183, 7.935], [10.688, 4.761, 8.255], [3.195, 2.218, 7.449], [7.929, 7.308, 7.265], [3.748, 9.882, 8.968], [0.089, 8.842, 5.203], [2.887, 8.405, 6.192], [10.355, 3.678, 5.957], [7.464, 5.873, 9.861], [0.236, 5.938, 4.458], [6.964, 1.215, 9.923], [0.744, 5.955, 5.967], [1.192, 9.746, 10.653], [9.462, 7.681, 2.365], [0.881, 2.945, 5.475], [1.052, 4.967, 3.7], [10.45, 5.07, 6.709], [0.467, 1.426, 5.25], [9.346, 3.626, 4.856]], "H": [[7.157, 3.673, 7.327], [4.184, 8.885, 9.014], [2.162, 5.037, 0.001], [4.609, 4.416, 0.12], [8.954, 3.889, 1.671], [4.392, 6.328, 0.144], [7.56, 2.089, 10.225], [7.663, 4.795, 9.986], [3.951, 2.78, 8.02], [0.793, 9.615, 4.86], [5.232, 3.08, 4.308], [7.091, 0.855, 5.484], [6.424, 9.145, 7.984], [6.697, 8.277, 2.971], [5.021, 1.024, 2.406], [8.998, 0.731, 1.033], [4.615, 7.168, 9.029], [6.934, 10.148, 4.492], [1.385, 0.867, 5.013], [2.119, 10.712, 3.354], [5.666, 2.614, 8.844], [9.966, 3.038, 6.74], [9.683, 9.798, 1.724], [4.422, 9.361, 4.902], [6.679, 6.097, 10.604], [3.296, 7.613, 10.438], [8.494, 7.73, 2.861], [7.407, 6.191, 2.056], [7.886, 1.962, 1.497], [4.453, 5.461, 8.803], [6.867, 3.309, 3.669], [1.956, 1.752, 0.486], [8.388, 1.895, 6.824], [7.791, 7.143, 4.488], [6.15, 0.882, 3.996], [6.249, 9.196, 9.95], [9.778, 4.228, 8.585], [6.636, 10.175, 6.609], [1.908, 4.195, 9.109], [8.84, 9.803, 5.467], [4.202, 1.011, 5.835], [0.665, 10.559, 0.416], [2.315, 2.351, 2.491], [10.365, 1.815, 1.899], [7.355, 7.77, 6.448], [0.775, 0.652, 2.464], [6.092, 3.658, 0.548], [9.414, 2.088, 8.239]], "Si": [[9.602, 6.279, 1.068], [6.387, 5.148, 5.27], [2.764, 4.878, 4.345], [4.56, 7.191, 4.025], [9.29, 5.166, 3.869], [6.694, 0.174, 0.707], [6.697, 6.117, 8.138], [0.675, 8.326, 0.892], [10.538, 6.456, 9.278], [0.277, 9.652, 9.048], [2.092, 3.589, 6.769], [4.432, 1.988, 0.186], [5.113, 8.483, 1.125], [2.923, 10.371, 10.576], [8.508, 1.023, 3.467], [2.692, 6.588, 1.811], [2.8, 9.446, 3.014], [2.758, 10.109, 7.328], [10.454, 0.471, 6.681], [3.828, 6.659, 6.666], [1.812, 1.854, 8.729], [0.125, 7.672, 3.661], [7.954, 0.232, 8.617], [1.055, 7.775, 6.443], [8.607, 5.734, 6.419], [8.486, 8.568, 10.591], [4.985, 0.333, 8.218], [0.719, 4.372, 2.012], [5.209, 4.776, 2.48], [9.251, 8.547, 7.622]]}}, "run_times": ["melt and quenches on learned NEPs in LAMMPS, and an anneal on PET-MAD-S 1.6, 6 runs (133 to 134 atoms): 8,302 to 13,198 s each on 4 vCPUs (AMD EPYC).", "r²SCAN+rVV10 relaxation in VASP, 5 runs (133 to 134 atoms): 387 to 2,158 s each on 16 vCPUs (AMD EPYC, Intel Xeon).", "r²SCAN response to a field in VASP, 3 runs (133 to 134 atoms): 1,110 to 1,501 s each on 16 vCPUs (AMD EPYC).", "r²SCAN+rVV10 force constants in VASP, 2 runs (133 atoms): 708 to 791 s each on 16 vCPUs (AMD EPYC, Intel Xeon).", "r²SCAN+rVV10 elastic constants in VASP, 5 runs (133 to 134 atoms): 656 to 1,375 s each on 16 vCPUs (AMD EPYC, Intel Xeon).", "HSE06 levels in VASP, 3 runs (133 to 134 atoms): 97 to 156 s each on 16 vCPUs (AMD EPYC).", "r²SCAN optical spectrum in VASP, 3 runs (133 to 134 atoms): 375 to 809 s each on 16 vCPUs (AMD EPYC, Intel Xeon).", "r²SCAN+rVV10 force constants in VASP, with no result: 427 s on 16 vCPUs (AMD EPYC)."]}